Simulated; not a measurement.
{"formula": "BaCu3V2O8(OH)2", "space_group": "C2/m", "property": "refractive index and optical absorption", "method": {"name": "r²SCAN by independent particles, moved to HSE06's gap, without excitons, local fields, phonons or spin–orbit coupling", "program": "dft", "known_error": "We have no test on magnets, and in our tests on 54 other crystals with direct gaps over 1.2 eV, it missed the refractive index measured below the gap by 3% on average."}, "notes": ["The onsets share the error of HSE06's gap. In our tests on nine magnetic oxides of copper, HSE06's gap was always wider than the measured one, by 1.4 eV on average.", "The remaining notes are on the crystal's structure and ground state.", "r²SCAN can choose the wrong magnetic order, or give one to a crystal that really has none."], "caution": "Some of these results are doubtful; see the notes after them.", "values": {"refractive_index_at_long_wavelengths": 1.99, "electronic_permittivity": 3.96, "refractive_index_at_589_nm": 2.04, "refractive_index_at_589_nm_by_polarisation": {"along b": 2.01, "at 16° from c": 2.03, "at 12° from a": 2.08}, "birefringence_at_long_wavelengths": 0.068, "birefringence_at_589_nm": 0.072, "abbe_number": 26, "onset_of_direct_absorption_at_1_per_μm_eV": 3.63, "onset_above_band_gap_eV": 0.15, "onset_of_direct_absorption_at_10_per_μm_eV": 4.23, "direct_absorption_at_589_nm_per_μm": 0, "efficiency_of_an_ideal_solar_cell_0.5_μm_thick_by_direct_absorption_percent": 0.5}, "measured": ["Measured on BaCu3(VO4)2(OH)2 (vesignieite, C2/c): refractive index 2.129 (at 589 nm, middle principal value).", "Measured on BaCu3(VO4)2(OH)2 (vésigniéite): refractive index 2.04 (at 589 nm, middle principal value).", "Measured on Cu3Ba(VO4)2(OH)2 (vesignieite): refractive index 2.08 (single crystal, at 589 nm, greatest principal value)."], "structure": {"cell": {"a": 10.162, "b": 5.954, "c": 7.878, "beta": 118.54}, "sites": [["Ba", "2a", 0, 0, 0], ["Cu", "2c", 0, 0, 0.5], ["Cu", "4f", 0.25, 0.25, 0.5], ["V", "4i", 0.4212, 0, 0.2308], ["O", "4i", 0.2108, 0, 0.623], ["O", "4i", 0.2845, 0, 0.2949], ["O", "4i", 0.3402, 0, 0.9891], ["O", "8j", 0.0299, 0.255, 0.3184], ["H", "4i", 0.2631, 0, 0.7695]], "relaxed_in": "r²SCAN", "starting_structure": "a calculated one from the Materials Project"}, "ground_state": {"method": "r²SCAN", "program": "dft", "energy_above_hull_meV_per_atom": 0, "magnetic_order": "antiferromagnetic"}, "notes_on_the_results": {"notes": ["Every transition is moved up by 2.49 eV, which makes the least direct gap 3.60 eV, as in HSE06. The band gap in HSE06 is 3.48 eV, and without phonons nothing is absorbed between the two.", "The transition across r²SCAN's least direct gap is forbidden or nearly so: its Kane energy 2|p|²/m is under 0.01 eV. No transition at that point up to 3.0 eV higher has a mean Kane energy of 1 eV.", "Some polarisation reaches 1 per μm at 3.60 eV, and at 4.40 eV all of them do, a spread of 0.79 eV. The first polarisation lies at 4° from a and the last perpendicular to the ab plane, 87° apart. In between, the strongest absorption falls back to 0.19 per μm, at 3.74 eV.", "Up to 11 eV, the mean ε₂, smoothed, has peaks of 1.7 at 4.4 eV, 4.4 at 7.6 eV, 4.4 at 8.9 eV and 4.8 at 10.6 eV.", "The shift exceeds the gap that it corrects, so the strength of the absorption near the edge is uncertain. Where that absorption is strong, the index is uncertain too, even at long wavelengths. In a magnet one shift for all transitions is crude, and those within an ion's own shell, which colour many such crystals, are missing. Its magnetic order, with its orbitals, has less symmetry than the given structure, and so adds to any difference between polarisations. Domains, or warmth, would average that part out.", "The remaining notes are on the crystal's structure and ground state.", "In its magnetic order, a distortion shifts atoms by up to 0.07 Å, which is averaged out in the structure that is given.", "Without a U, the gap in r²SCAN of a compound with moments on an open d shell can be several times too narrow."]}, "run_times": {"this_property": ["HSE06 single point with band energies (36 atoms, 18 k-points, bands at 6 k-points, spin-polarised): 1.8 min on 16 vCPUs (AMD EPYC).", "r²SCAN single point with independent-particle optics, 2 runs (36 atoms, 96 k-points, spin-polarised): 3.5 min (1 k-point for the optics, 75 empty bands) and 46 min (126 empty bands) on 16 vCPUs (AMD EPYC).", "Together these used 14 vCPU-hours."]}}